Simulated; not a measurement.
{"formula": "RbCrSnSe4", "space_group": "Pm", "property": "magnetic ground state among collinear orders", "method": {"name": "r²SCAN+rVV10", "program": "dft", "known_error": "On insulators without a U in our tests, it told rightly whether a magnet has a net moment or is an antiferromagnet in 124 of 135, missed measured ordered moments by 0.4 μB on average, and gave an order to 9 of 22 that really have none. Its competing phases and elements may have used any of our builds. Put on one zero, their energies agreed within 0.13 meV per atom in nine of ten, but about one magnetic run in fifty ended in another state."}, "notes": ["The moments are spins alone, and a site's is that within a sphere whose radius is about 0.4 of its atom's shortest bond.", "A label such as Se1 counts that element's sites, in the structure's order.", "The values with spin–orbit coupling rest on a further run, with no atom moved and the spins started along c. All the others leave it out.", "Without a U, the gap in r²SCAN+rVV10 of a compound with moments on an open d shell can be several times too narrow."], "caution": "Some of these results are doubtful; see the notes after them.", "structure": {"cell": {"a": 6.489, "b": 3.83, "c": 8.451, "beta": 105.84}, "sites": [["Rb", "1a", 0, 0, 0], ["Cr", "1a", 0.1382, 0, 0.506], ["Sn", "1b", 0.6401, 0.5, 0.5052], ["Se", "1a", 0.5225, 0, 0.6903], ["Se", "1a", 0.7537, 0, 0.3193], ["Se", "1b", 0.0511, 0.5, 0.6801], ["Se", "1b", 0.2291, 0.5, 0.3329]], "relaxed_in": "r²SCAN+rVV10", "starting_structure": "a calculated one, made by putting other elements into a structure from the Materials Project or the Crystallography Open Database and relaxing it with the learned potential PET-OMat"}, "values": {"magnetic_order": "antiferromagnetic", "kind_of_order_is_decided_in_this_method": true, "net_moment_μB_per_formula_unit": 0.0, "site_moments_μB": {"Cr": [2.9, -2.9], "Se1": [0.05, -0.05], "Se2": [0.05, -0.05], "Se3": [0.08, -0.08], "Se4": [0.09, -0.09]}, "with_spin_orbit": {"sizes_of_spin_moments_μB": {"Cr": 2.91}}, "without_it_on_the_same_k_points": {"sizes_of_spin_moments_μB": {"Cr": 2.9}}, "list_of_orders": [{"order": "the ground state's order (spins opposed in none of the Cr–Cr pairs at 3.83 Å, all at 6.50 Å and all at 8.45 Å)", "energy_meV_per_magnetic_atom": -22}, {"order": "spins opposed in none of the Cr–Cr pairs at 3.83 Å, all at 6.50 Å and none at 8.45 Å", "energy_meV_per_magnetic_atom": -22}, {"order": "parallel spins", "energy_meV_per_magnetic_atom": 0}, {"order": "spins opposed in none of the Cr–Cr pairs at 3.83 Å, none at 6.50 Å and all at 8.45 Å", "energy_meV_per_magnetic_atom": 0.0}, {"order": "spins opposed in all of the Cr–Cr pairs at 3.83 Å, all at 6.50 Å and all at 8.45 Å", "energy_meV_per_magnetic_atom": 14.4}]}, "ground_state": {"method": "r²SCAN+rVV10", "program": "dft", "energy_above_hull_meV_per_atom": 0}, "notes_on_the_results": {"notes": ["By their coarse meshes of k-points, the list's energies can be several meV off.", "Spins are parallel out to 3.83 Å, and opposed in all of the Cr–Cr pairs at 6.49 Å and in all at 7.53 Å. The spins form alternating (1 0 −1) layers, 5.8 Å apart.", "This is the lowest state found from nine collinear starts. The list's distances and energies, per Cr, are from rougher runs with fewer k-points, on the structure relaxed from parallel spins. With the two compared states relaxed and with the full k-points, this state lies 22 meV per Cr below parallel spins. The list leaves out further states, from +14.5 up."]}}